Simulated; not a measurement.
{"formula": "Mg3PN", "space_group": "Pm-3m", "property": "effective masses", "method": {"name": "r²SCAN without spin–orbit coupling or phonons, as the bare bands' conductivity masses, averaged over each edge's carriers at 300 K", "program": "The DFT code and BoltzTraP2 26.3.1", "known_error": "In our tests against HSE06 with spin–orbit coupling, r²SCAN's mean masses were 8% off for the electrons of 12 semiconductors and 13% off for the holes of nine, which were mostly too light."}, "notes": ["The distance to the next band is the least at one k-point, among the states within 0.1 eV of the edge.", "The remaining notes are on the crystal's structure and ground state.", "The gap in r²SCAN is typically 20 to 30% too narrow, by our tests."], "caution": "The crystal's structure or ground state is in some doubt; see the notes after the results.", "structure": {"cell": {"a": 4.152}, "sites": [["Mg", "3c", 0, 0.5, 0.5], ["P", "1a", 0, 0, 0], ["N", "1b", 0.5, 0.5, 0.5]], "relaxed_in": "r²SCAN", "starting_structure": "a calculated one from the Open Quantum Materials Database"}, "values": {"electron_mass_mₑ": 0.35, "electron_density_of_states_mass_mₑ": 0.71, "effective_density_of_conduction_states_at_300_K_per_cm3": 1.5e+19, "conduction_bottom_at": "Γ", "distance_to_the_next_conduction_band_eV": 0.0, "hole_mass_mₑ": 0.69, "hole_density_of_states_mass_mₑ": 1.4, "effective_density_of_valence_states_at_300_K_per_cm3": 4.1e+19, "valence_top_at": "Γ", "distance_to_the_next_valence_band_eV": 0.0}, "ground_state": {"method": "r²SCAN", "program": "dft", "energy_above_hull_meV_per_atom": 14, "magnetic_order": "none"}, "notes_on_the_results": {"notes": ["Two bands meet at the conduction bottom, to within 5 meV.", "Three bands meet at the valence top, to within 5 meV.", "The remaining notes are on the crystal's structure and ground state.", "The crystal lies 14 meV per atom above another structure of this formula, one built by analogy with a form of Ca₃AsN, in space group Pnma."]}, "run_times": {"this_property": ["r²SCAN single point with band energies, 6 runs (5 atoms, 128 k-points): from 4 s (bands at 104 k-points) to 9 s (bands at 40 k-points) on 4 vCPUs (Intel Xeon), summing to 38 s.", "BoltzTraP2, band interpolation and Boltzmann transport (5 atoms, 5 bands, 316 irreducible k-points): 20 s on 4 vCPUs (AMD EPYC).", "Together these used 3.9 vCPU-minutes."]}}